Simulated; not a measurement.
{"formula": "TaCoNiGa", "space_group": "F-43m", "property": "magnetic moments under pressure", "method": {"name": "r²SCAN, from cells of slightly less and more volume with the shape and atoms relaxed, at 0 K", "program": "dft", "known_error": "In our tests of r²SCAN on three strongly magnetic metals, the net moment's fall with pressure was within 12% of the measured one in two of them, but three times too small in YFe₂, and in 29 crystals whose d ln m/d ln V was 1 or more, another meta-GGA found no magnetic order in half, and typically differed by a factor of two in the rest."}, "notes": ["The values leave out spin–orbit coupling.", "The remaining notes are on the crystal's structure and ground state.", "r²SCAN puts the magnetic metals Cr, Fe and Co too low in energy beside many of their compounds, so one that has been made can seem unstable, most of all where that element is among its competing phases.", "r²SCAN can give a metal moments that are too large, or that the real one lacks, and can choose the wrong order."], "caution": "The crystal's structure or ground state is in some doubt; see the notes after the results.", "values": {"log_moment_slope_with_log_volume": 1.21, "hydrostatic_bulk_modulus_GPa": 204}, "structure": {"cell": {"a": 5.933}, "sites": [["Ta", "4a", 0, 0, 0], ["Co", "4c", 0.25, 0.25, 0.25], ["Ni", "4d", 0.75, 0.75, 0.75], ["Ga", "4b", 0.5, 0.5, 0.5]], "relaxed_in": "r²SCAN", "starting_structure": "a calculated one from the Open Quantum Materials Database"}, "ground_state": {"method": "r²SCAN", "program": "dft", "energy_above_hull_meV_per_atom": 69, "magnetic_order": "antiferromagnetic"}, "notes_on_the_results": {"notes": ["With 2% less and more volume (steps of 0.02 in ln V), and the shape and atoms relaxed, in the same magnetic order, the pressure changes by +4.27 and −3.90 GPa, which is a bulk modulus of 204 GPa.", "The integral of the spin density's size, which is 0.45 μB per atom, changes by −2.47% when squeezed and by +2.36% when stretched, so d ln m/d ln V is 1.21.", "The remaining notes are on the crystal's structure and ground state.", "In its magnetic order, a distortion strains the crystal by up to 0.5% and shifts atoms by up to 0.03 Å, which is averaged out in the structure that is given."]}, "run_times": {"this_property": ["r²SCAN relaxation in a fixed cell, 5 runs (8 atoms, 864 k-points, spin-polarised): from 19 s (2 steps) to 50 s (4 steps) on 16 vCPUs (Intel Xeon), summing to 2.6 min."]}}